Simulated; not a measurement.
{"formula": "Mg2AuInSe4", "space_group": "I-42m", "property": "piezoelectric response", "method": {"name": "r²SCAN+rVV10, from the Berry phases and stresses of strained cells, the Born charges and the vibrations at Γ, at 0 K, with the response to a field in r²SCAN", "program": "dft", "known_error": "In our tests of r²SCAN on three crystals like wurtzite, d₃₃ was 2 to 20% from the measured one, and a soft crystal's coefficients, or those whose electrons' and atoms' parts largely cancel, can be much further off."}, "notes": ["The values leave out spin–orbit coupling."], "caution": "Some of these results are doubtful; see the notes after them.", "values": {"largest_longitudinal_e_C_per_m2": null, "largest_longitudinal_d_pC_per_N": null, "largest_shear_d_pC_per_N": null, "size_of_hydrostatic_d_pC_per_N": null, "largest_longitudinal_g_mV_m_per_N": null, "largest_thickness_coupling_k2_percent": null, "largest_shear_thickness_coupling_k2_percent": null, "largest_clamped_film_e31f_C_per_m2": null, "largest_harvesting_figure_GPa": null, "e_C_per_m2": null, "d_pC_per_N": null}, "structure": {"cell": {"a": 6.027, "c": 11.69}, "sites": [["Mg", "4d", 0, 0.5, 0.25], ["Au", "2a", 0, 0, 0], ["In", "2b", 0, 0, 0.5], ["Se", "8i", 0.2478, 0.2478, 0.3719]], "relaxed_in": "r²SCAN+rVV10", "starting_structure": "a calculated one from the Alexandria database"}, "ground_state": {"method": "r²SCAN+rVV10", "program": "dft", "energy_above_hull_meV_per_atom": 84, "magnetic_order": "none"}, "notes_on_the_results": {"notes": ["No reliable coefficients were found. The lowest vibration at Γ has a frequency of 13i cm⁻¹, which is within its error of zero, so the calculation can't tell whether the crystal would distort. That vibration's kinetic energy is 53% Au, 35% Se and 10% Mg.", "The remaining notes are on the crystal's structure and ground state.", "At its size, the gap in r²SCAN+rVV10 is typically 20 to 40% too narrow, by our tests, and can be under half the real one."]}, "run_times": {"this_property": ["r²SCAN+rVV10 finite-difference Γ-point phonons with their ground state, 2 runs (8 atoms): 62 s (5×5×5 k-mesh) and 2.2 min (432 k-points) on 16 vCPUs.", "r²SCAN DFPT permittivity and Born charges with their ground state (8 atoms, 5×5×5 k-mesh, 8×8×8 k-mesh for the density and further k-points of its own for the field's response): 1.9 min on 16 vCPUs (Intel Xeon).", "Together these used 82 vCPU-minutes."]}}